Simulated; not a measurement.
{"formula": "LaCuSnS3", "space_group": "P2_1/m", "property": "refractive index and optical absorption", "method": {"name": "r²SCAN by independent particles, moved to HSE06's gap, without excitons, local fields, phonons or spin–orbit coupling", "program": "dft", "known_error": "In our tests on 54 crystals with direct gaps over 1.2 eV, it missed the refractive index measured below the gap by 3% on average, while Abbe numbers were about a quarter too high, and absorption near the edge was often only half the measured."}, "notes": ["r²SCAN misplaces the f levels of La, so the transitions from or to them are unreliable.", "The onsets share the error of HSE06's gap. In our tests on 80 compounds of Cu or Ag, HSE06 missed the measured gap by 0.35 eV on average, and was usually too narrow.", "Coordinates of k are in the reciprocal axes of the conventional cell.", "The remaining notes are on the crystal's structure and ground state.", "r²SCAN puts Cu's and Ag's filled d levels too high, so such a compound's gap is typically 0.6 to 1.1 eV too narrow, and can close."], "caution": "The crystal's structure or ground state is in some doubt; see the notes after the results.", "values": {"refractive_index_at_long_wavelengths": 2.68, "electronic_permittivity": 7.16, "refractive_index_at_589_nm": 2.95, "refractive_index_at_589_nm_by_polarisation": {"perpendicular to the bc plane": 2.92, "along b": 2.94, "along c": 2.98}, "birefringence_at_long_wavelengths": 0.07, "birefringence_at_589_nm": 0.052, "abbe_number": null, "onset_of_direct_absorption_at_1_per_μm_eV": 2.59, "onset_above_band_gap_eV": 0.44, "onset_of_direct_absorption_at_10_per_μm_eV": 3.11, "direct_absorption_at_589_nm_per_μm": 0, "efficiency_of_an_ideal_solar_cell_0.5_μm_thick_by_direct_absorption_percent": 9.8}, "structure": {"cell": {"a": 4.383, "b": 10.944, "c": 6.467, "beta": 106.59}, "sites": [["La", "2a", 0, 0, 0], ["Cu", "2e", 0.3463, 0.25, 0.9028], ["Sn", "2e", 0.5889, 0.25, 0.5073], ["S", "2e", 0.0921, 0.25, 0.1619], ["S", "4f", 0.3799, 0.0759, 0.723]], "relaxed_in": "r²SCAN", "starting_structure": "a calculated one from the Alexandria database"}, "ground_state": {"method": "r²SCAN", "program": "dft", "energy_above_hull_meV_per_atom": 77, "magnetic_order": "none"}, "notes_on_the_results": {"notes": ["Every transition is moved up by 0.51 eV, which makes the least direct gap 2.38 eV, as in HSE06. The band gap in HSE06 is 2.15 eV, and without phonons nothing is absorbed between the two.", "The transition across r²SCAN's least direct gap, at a point near k = (0.43, 0.01, 0.11), is weak: its Kane energy 2|p|²/m is 0.19 eV, as a mean over polarisations. The first transition at that point whose mean Kane energy is 1 eV or more lies 1.36 eV higher.", "Some polarisation reaches 1 per μm at 2.43 eV, and at 2.85 eV all of them do, a spread of 0.42 eV. The first polarisation lies at 49° from c and the last along b, 90° apart.", "Up to 9 eV, the mean ε₂, smoothed by 0.1 eV, has a peak of 10 at 3.9 eV.", "The mean index rises by 0.2887 from 656 to 486 nm, for an Abbe number of 6.8, which doesn't count, since the crystal absorbs at or near those wavelengths.", "Sunlight (AM1.5G) offers 11.6 mA/cm² above the band gap of 2.15 eV, of which a film 500 nm thick on a mirror, with no reflection at its front, absorbs 5.8 by direct transitions. With only the radiative loss of a perfect absorber with that gap, a film's efficiency would be 9.8%.", "The remaining notes are on the crystal's structure and ground state.", "The crystal's relaxation moved far from the starting structure."]}, "run_times": {"this_property": ["HSE06 single point with band energies (12 atoms, 40 k-points, bands at 8 k-points): 33 s on 16 vCPUs (Intel Xeon).", "r²SCAN single point with independent-particle optics (12 atoms, 72 k-points, 141 bands, k·p interpolation between the k-points): 1.7 min on 4 vCPUs (Intel Xeon).", "r²SCAN single point with independent-particle optics (12 atoms, 72 k-points, 1 k-point for the optics, 46 empty bands): 37 s on 4 vCPUs (Intel Xeon).", "Together these used 18 vCPU-minutes."]}}